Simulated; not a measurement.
{"film": "amorphous In–Ga oxide (In:Ga = 3:1)", "defect": "one added F", "series": "Added F atoms in amorphous In–Ga oxide (In:Ga = 3:1), from site to site", "method": "Plane-wave PAW DFT in our DFT code, at the one k-point (¼, ¼, ¼) and at the film's own fixed lattice. r²SCAN found the structures, with the middle of a smooth cutoff at 330 eV in the searches and then at 540 eV. HSE06, DD-PBE0 and HISS are single points at those structures, at 510 eV. DD-PBE0 has 1/ε∞ = 0.255 of exact exchange, by the film's calculated ε∞, and HISS is a double range-separated hybrid. An even number of electrons was relaxed without spin, and then tested for a lower magnetic state in r²SCAN, but not in the hybrids. \"HSE06, relaxed\" is no single point, but has each structure converged again in HSE06. At each charge DFT relaxed starting structures about the site. Where a first round of those gave a form of the wanted sort, with an even number of electrons, a learned potential proposed more. The lowest form of that sort was taken, which needn't be the lowest in the cell. Where hops were searched, it then settled, step by step, into any lower minimum that it reaches with its charge kept, either over less than 0.2 eV or, if that minimum is no hop away, by a way no higher than its lowest hop. The film wasn't annealed about it. Only the ion F⁻ was searched, between the film's atoms or in the place of an O that it pushes out. The first starts lay within about 3.5 Å of the chosen O, and were followed wherever they relaxed to. A formation energy has the Fermi level at the same method's conduction edge, counts F from ½F₂ at rest, and has Kumagai and Oba's correction for a charge's images. The edges are from a 2×2×2 mesh through Γ. Electrons that spread over more than a quarter of the atoms are the band's, and give no value. Atoms' charges and spins, lengths and harmonic wavenumbers are r²SCAN's, the last with all but the defect's own atoms held. A free energy adds the ideal gases, those atoms' modes and an O₂'s spin states, less the chosen O's three modes for each O of the film that those atoms include or replace, and no other change in the film's vibrations or edges. To see whether the glass itself had relaxed, each of r²SCAN's forms was undone and relaxed, which can miss a gain. A form one hop away wasn't, and may include one. It's the end of a hop that was recorded, and others may end lower. In, Ga and Zn count as bonded to O, F or N within 2.65, 2.35 and 2.5 Å, and to Cl within 0.35 more. Two anions are bonded within 2.1 Å, or 2.3 with Cl. A metal's count of O leaves out an added O₂. Its bond to O is broken or made if it passes that length by 0.15 Å on both sides. Coordinates are in Å from the middle of the defect's anions, or from the O that has most of a lone hole, as are a form's distances to the chosen site and to other forms. The film's change leaves out any atom that is added or taken out, with its bonds.", "film's_making": "The film is modelled by 8 cubic, periodic and stoichiometric cells of 180 atoms, with no surface and no hydrogen of their own. A learned potential cooled each from a melt, at 10 K/ps from 1,900 to 700 K, at no pressure. r²SCAN relaxed the cells to zero pressure, though a cube keeps a shear stress of about 1 GPa, and aged them: it put a vacancy (neutral, and +2) or a proton at each O, or a hydride beside each metal atom, relaxed, undid that and relaxed again, and kept any form that was over 0.04 eV lower with no O–O or metal–metal bond. A wider search can still find lower ones. A sputtered or ALD film isn't made so, and its structure may differ.", "known_errors": "At 30 sites of ten such defects in three compositions, r²SCAN's search was repeated with up to twice the starts and other random shakes. Of their 55 forms, 51 kept their energy within 0.05 eV. The other four differed by 0.3 to 0.5 eV (20 to 35% of r²SCAN's mean gap), two each way, so a search can miss a lower form. In cells four times as large, relaxed again in r²SCAN at the lower cutoff and with no new search, 55 formation energies moved by 0.13 eV, and 39 levels by 0.12 (root mean squares; both about 9% of that gap). Those of charged added O, of two holes and of two trapped electrons moved by up to 0.5. At the same structures, 16 r²SCAN levels differed in VASP by 0.04 eV, and 47 formation energies by 0.08 (root mean squares; 3 and 6% of that gap).", "lab_check": "No energy or level of this defect in an amorphous film was compared with a measurement, so those and their trends with composition are unchecked. In crystals, the enthalpies of making ZnF₂ and GaF₃ from their metals' oxides and F₂, with O₂ given off, were compared with measured ones, at 298 K and with r²SCAN's harmonic modes. HSE06's were 2.5% off (0.05 eV for each F; a root mean square), within our bar of 0.2 eV, r²SCAN's and DD-PBE0's 3%, and HISS's 6%. HSE06's gap of amorphous InGaZnO₄ is 21% under measured ones, and DD-PBE0's and HISS's are 8 to 9% over.", "cell": {"atoms": "In54 Ga18 O108", "side_Å": 13.21, "film's_density_g/cm³": 6.51}, "site": "cell 5, site 78, an O that was chosen at random, apart from its cell's others", "cell's_gap_eV": {"r²SCAN": 1.24, "HSE06": 2.21, "DD-PBE0": 2.95, "HISS": 3.14, "HSE06, relaxed": 2.24}, "calculated_static_permittivity_in_the_correction": 15.0, "charges": [{"charge": "−1", "starting_structures": "45", "it_is": "a fluoride ion", "its_anions": [{"atom": "F", "its_metals_(and_how_many_O_each_has)": "In at 2.25 Å (5 O), In at 2.36 Å (5 O), In at 2.37 Å (4 O)", "Bader_charge_e": -0.82}], "from_the_chosen_site_Å": 4.15, "film's_change": {"furthest_move": "O by 0.29 Å"}, "atoms_within_3.5_Å_xyz": "F 0.00 0.00 0.00; In 0.38 1.26 -1.82; In -0.48 -2.06 1.05; In 2.25 0.10 0.75; O -0.90 2.27 -0.54; O 2.12 -0.01 -1.38; O -1.51 -0.47 2.08; O 1.32 -1.33 1.82; O -0.50 -2.45 -1.01; In -2.31 1.26 0.80; In -1.90 -1.12 -2.03; O -2.94 -0.23 -0.51; O -0.13 -0.42 -3.04; O -0.85 2.21 2.13; O 2.30 2.14 0.98; Ga -0.33 0.43 3.32", "its_own_atoms'_wavenumbers_cm⁻¹": [362, 294, 184], "formation_energy_eV": {"r²SCAN": -2.83, "HSE06": -2.72, "DD-PBE0": -3.07, "HISS": -3.43, "HSE06, relaxed": -2.74}, "of_which_the_images'_correction_in_r²SCAN_eV": 0.09, "to_add_for_a_free_energy_eV": {"against": "1 bar of F₂", "100 °C": 0.32, "250 °C": 0.44}}], "note_on_the_runs": "A run of rough relaxations has up to four, with the time of all and the steps of the longest.", "run_times": ["rough r²SCAN relaxations of a search, in our DFT code, 13 runs (180 to 181 atoms): 125 to 2,709 s each on 4 vCPUs (AMD EPYC, Intel Xeon).", "relaxations with a learned potential, and not DFT (181 atoms): 8 s on one shared H100.", "r²SCAN relaxation and single point, in our DFT code (181 atoms): 248 s on 8 vCPUs (AMD EPYC).", "single points in HSE06, DD-PBE0, HISS, with the search for lower states, in our DFT code (181 atoms): 55 s on one H100.", "HSE06 relaxation and single point, in our DFT code (181 atoms): 53 s on one H100.", "r²SCAN force constants by finite differences, in our DFT code, 2 runs (180 to 181 atoms): 225 to 268 s each on 8 vCPUs (AMD EPYC, Intel Xeon).", "the molecule F₂ in each method, with its modes, in our DFT code (2 atoms): 210 s on 8 vCPUs (AMD EPYC 9755).", "rough r²SCAN relaxations of a search, in our DFT code (180 atoms): 80 s on 8 vCPUs (AMD EPYC).", "r²SCAN relaxation and single point, in our DFT code (180 atoms): 12 s on one H200.", "single points in HSE06, DD-PBE0, HISS, with the search for lower states, in our DFT code (180 atoms): 44 s on one H200.", "HSE06 relaxation and single point, in our DFT code (180 atoms): 26 s on one H200.", "single points in r²SCAN, HSE06, DD-PBE0, HISS, with the search for lower states, in our DFT code (180 atoms): 145 s on one H200.", "single points in HSE06, with the search for lower states, in our DFT code (180 atoms): 40 s on one H200."]}